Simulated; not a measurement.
{"formula": "Ba3V4O13", "space_group": "C2/c", "property": "the electronic and static permittivities, Born charges and optical vibrations at Γ", "method": {"name": "the dielectric response, starting from the crystal as relaxed in r²SCAN+rVV10", "program": "our DFT code", "run_in": "r²SCAN+rVV10", "as_run": ["Our DFT code calculated the response to a field by perturbation theory in r²SCAN, and the vibrations at Γ from displacements in r²SCAN+rVV10, for the relaxed crystal."], "by_quantity": ["birefringence: r²SCAN, of the electrons alone, at long wavelengths; in size", "electronic permittivity: r²SCAN", "refractive index: r²SCAN, of the electrons alone, at long wavelengths"], "in_general": "Perturbation theory gives the electronic permittivity and, except in most magnets, the Born charges. Where it can't take the ground state's functional, another stands in. Harmonic vibrations give the ions' part. Against measurements, r²SCAN's electronic permittivity was typically 5% off (HSE06's 2%), at worst 31% high or 66% low, and the top frequency 3%. Across 120 crystals, r²SCAN's static permittivity was typically 4% off below 20, and 21% above. Our DFT code gives the electrons' response and force constants. A repeat uses VASP. Our own scripts take slopes where runs give only forces or Berry phases, impose symmetry and sum rules, find the modes, and apply Gonze and Lee's formulas."}, "notes": ["Our DFT code calculated the response to a field by perturbation theory in r²SCAN, and the vibrations at Γ from displacements in r²SCAN+rVV10, for the relaxed crystal."], "structure": {"cell": {"a": 15.972, "b": 8.837, "c": 10.128, "beta": 113.03}, "sites": [["Ba", "4e", 0, 0.1047, 0.25], ["Ba", "8f", 0.2047, 0.1665, 0.6937], ["V", "8f", 0.0919, 0.1908, 0.002], ["V", "8f", 0.1128, 0.4813, 0.3691], ["O", "4e", 0, 0.4311, 0.25], ["O", "8f", 0.0199, 0.1602, 0.5477], ["O", "8f", 0.1174, 0.3908, 0.0048], ["O", "8f", 0.1316, 0.091, 0.8974], ["O", "8f", 0.1446, 0.1345, 0.1736], ["O", "8f", 0.1628, 0.3198, 0.4376], ["O", "8f", 0.1677, 0.4454, 0.7768]], "relaxed_in": "r²SCAN+rVV10", "starting_structure": "a measured one from the Crystallography Open Database"}, "values": {"electronic_permittivity": "3.38 (in r²SCAN)", "static_permittivity": 9.6, "refractive_index": "1.838 (in r²SCAN)", "birefringence": "0.057 (in r²SCAN)", "lowest_optical_vibration_at_Γ_in_cm⁻¹": 50, "highest_vibration_at_Γ_without_the_longitudinal_shift_in_cm⁻¹": 973, "highest_vibration_at_Γ_with_the_longitudinal_shift_in_cm⁻¹": 990}, "notes_on_the_results": {"notes": ["Electronic permittivity ε∞, with the ions held: 3.47 along b, and from 3.26 to 3.41 in the plane of a and c, with a mean of 3.38. Well below the gap and above the vibrations, the mean gives a refractive index of 1.838, and the birefringence is 0.057.", "Born charges in e, as means over directions, with their range over an element's sites: Ba +2.71 to +3.04, V +3.30 to +3.72, O −2.09 to −1.54.", "Static permittivity, with the ions free and the cell held: 9.91 along b, and from 8.84 to 10.0 in the plane of a and c, with a mean of 9.60. Of the 6.22 that the ions add to the mean, 0.86 comes from the vibration at 54 cm⁻¹ (kinetic energy 61% O, 21% Ba and 18% V), 0.61 from that at 124 cm⁻¹ (66% Ba and 26% O) and 0.51 from that at 139 cm⁻¹ (39% Ba, 37% O and 25% V). The polar vibrations' mean frequency, weighted by what each adds and taken over inverse squares, is 96 cm⁻¹.", "Optical vibrations at Γ, without the longitudinal shift, run from 50 to 973 cm⁻¹, and number 117. The lowest one's kinetic energy is 68% O and 24% V, and the highest one's 78% O and 22% V. With the field that a long polar wave brings, the highest frequency in any direction is 990 cm⁻¹, and that vibration's kinetic energy is 72% O and 28% V."]}, "run_times": {"this_calculation": ["Our DFT code, r²SCAN+rVV10 finite-difference Γ-point phonons with their ground state (40 atoms, 16 k-points): 6.3 min on 16 vCPUs (AMD EPYC).", "Our DFT code, r²SCAN DFPT permittivity and Born charges with their ground state (40 atoms, 16 k-points, further k-points of its own for the field's response): 50 s on 16 vCPUs (AMD EPYC).", "Together these used 1.9 vCPU-hours."]}}